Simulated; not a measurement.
{"formula": "Y5Te4Se", "space_group": "I4/mmm", "property": "optical response and colour of a metal", "method": {"name": "r²SCAN+rVV10", "program": "dft", "known_error": "In our tests on 21 metals, its reflectance near 633 nm missed the measured one by 4 percentage points in the median, but by 19 to 28 in copper, TiN and AuAl₂, and in an earlier test by 38 in VN."}, "notes": ["The spectrum is that of independent particles, without local fields or spin–orbit coupling. The free electrons' damping isn't calculated, but taken as 0.1 eV. The transitions between bands are smeared by 0.1 eV, and their lifetimes, which would smooth peaks and dips, are left out.", "A reflectance is a flat surface's at normal incidence, and the colour is that of its mirror reflection in daylight. They and ε are means over polarisations. The film is free-standing and has that mean ε, and the sunlight is AM1.5G. The sphere is far smaller than the wavelength, and a value for a range is a mean over photon energy. The dip is the lowest clear local minimum from 390 to 750 nm, and its place is only rough.", "The lowest plasmon is taken as the first energy at which ε₁ rises through zero with an ε₂ under 2, or under 5 if that zero is sharp. The strongest peak of energy loss can lie far higher. Over 8 eV ε₁ often grazes zero, so the plasmon can be many eV wide, and another zero could have counted. Its energy hasn't been tested against measurement."], "values": {"unscreened_plasma_energy_of_free_electrons_eV": 3.84, "least_unscreened_plasma_energy_over_polarisations_eV": 1.17, "polarisation_of_plasmon_and_onset": "across c", "lowest_plasmon_eV": 15.9, "interband_onset_eV": null, "reflectance_percent": {"450 nm": 17, "550 nm": 24, "633 nm": 45, "650 nm": 48}, "permittivity_at_633_nm": {"ε1": -1.6, "ε2": 6.3}, "dip_in_reflectance": {"wavelength_nm": 440, "reflectance_percent": 17}, "interband_ε2": {"0.5 eV": 16, "0.75 eV": 18, "1 eV": 14, "1.25 eV": 14, "1.5 eV": 11, "2 eV": 5.8, "3 eV": 2.9, "5 eV": 9.5}, "plasmonic_quality_−ε1/ε2_at_633_nm": 0.26, "colour_CIELAB": {"L*": 60, "a*": 18, "b*": 18, "C*": 26}, "sunlight_absorbed_by_an_opaque_piece_percent": 50, "daylight_through_a_10_nm_film_percent": 64, "width_of_hyperbolic_range_eV": 0.73, "absorption_of_a_small_sphere_in_water_um2_per_um3": {"400 to 700 nm": 25, "700 to 1350 nm": 12}, "mean_interband_ε2_from_800_to_2500_nm": 15}, "structure": {"cell": {"a": 4.227, "c": 31.311}, "sites": [["Y", "2a", 0, 0, 0], ["Y", "4e", 0, 0, 0.2116], ["Y", "4e", 0, 0, 0.4125], ["Te", "4e", 0, 0, 0.1018], ["Te", "4e", 0, 0, 0.3098], ["Se", "2b", 0, 0, 0.5]], "relaxed_in": "r²SCAN+rVV10", "starting_structure": "a calculated one from the Alexandria database"}, "ground_state": {"method": "r²SCAN+rVV10", "program": "dft", "energy_above_hull_meV_per_atom": 48, "magnetic_order": "none"}, "notes_on_the_results": {"notes": ["The free electrons' plasma energy is 3.84 eV (4.6 across c and 1.2 along c). The plasmon is given for light polarised across c, where the crystal conducts best. That polarisation's ε₁ first rises through zero at 2.21 eV, but with an ε₂ of 2.1 that is too damped to count as a plasmon. With such a loss a zero counts only if its width is under a fifth of its energy, and this one's width is 0.50 eV. The lowest zero that is sharp, or has little loss, is the plasmon at 15.90 eV.", "Up to 8 eV, the mean ε₂ of the transitions between bands has a local peak of 10 at 5.5 eV. For light polarised across c, the ε₂ of the transitions between bands is already over 1 at 0.3 eV, the lowest energy that is looked at, so no onset is given. A clear window, in which it stays under 1 just above the plasmon, is looked for only where the plasmon lies under 5 eV.", "At 633 nm, depending on the polarisation, it reflects 43% across c and 48% along c, a contrast of 5 points.", "Between 0.5 and 5 eV, a small sphere of it in water absorbs with its most prominent peak at 1.86 eV, where its cross-section for each volume is 45 μm² per μm³ and ε is −2.9 + 3.2i for the polarisation that absorbs most. The sphere's plasmon needs ε₁ near −3.5 and a small ε₂.", "From 0.34 eV to 1.07 eV the crystal is hyperbolic: ε₁ is negative for one polarisation and positive for another, and in both larger in size than ε₂. The loss matters least at 0.48 eV, where ε is −92 + 39i across c and 23 + 9.9i along c. Its lower end is set by the positive ε₁, and just beyond it ε is 11 + 12i along c. Its upper end is set by the positive ε₁, and just beyond it ε is 21 + 22i along c."]}, "run_times": {"this_property": ["r²SCAN+rVV10 single point with independent-particle optics (10 atoms, 200 k-points, 172 bands, k·p interpolation between the k-points): 2.0 min on 4 vCPUs (AMD EPYC)."]}}